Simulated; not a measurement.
{"what": "The least recoil energy that knocks F off a surface, as in sputtering and in the ion step of plasma atomic layer etching", "surface": "bare Si(100), with buckled dimers (p(2×2)), then modified (added F: 2 in the cell, or 1.7 per nm²)", "kick": "It's given to the F atom, along the outward normal.", "series": "Other records change the material, its ending, the modifier, its coverage, the kicked atoms or the angle.", "method": "Born–Oppenheimer molecular dynamics in plane-wave PAW DFT, with r²SCAN in VASP, a cutoff of 400 eV and no dipole correction. It has a shifted 2×2 mesh, Gaussian smearing of 0.08 eV, whose free energy it follows, and the PAW files F, H and Si.", "search": "The kicked atoms are given one common velocity, and the rest start still, at 0 K. Velocity Verlet moves them on VASP's forces, with no thermostat and a time step that keeps each move under about 0.1 Å. As bonds stretch, the electrons are solved again from spin-polarised starts, and a lower state is taken. A trial near the threshold then goes back to about where that state became the lower. The energy that it still gains is added to the outward motion of the kicked atoms and their ligands. A trial ends once the leading atom has turned back, or has come clear, with whatever it carries, by 2.5 Å more than the covalent radii's sum and at least 4 Å, or by 0.8 Å less once it's over the whole slab and pulled by under 0.2 eV/Å. One that does neither in 1.6 ps or 700 steps, or that nears the slab's next image, counts as not leaving. One that is clear counts as leaving if it has energy to spare. That is its kinetic energy along the normal, less the binding that remains and the numerical drift of the total energy, of which a hot molecule, or one with atoms that weren't kicked, is charged only its rise's share. The binding comes from the slab and the fragment calculated apart, each neutral and as it stands. Kicks are tried until one that takes it off and one that doesn't lie within 6%. That assumes that a stronger kick never does less, which can fail where the atom runs into others or can take them with it. Where that seemed likely, a weaker kick was tried too.", "limits": "This is one site and one direction, and counts only the first flight. What leaves is taken to be neutral, and the electrons stay in their lowest state that was found. Their total spin is free to change, which a real flight may be too quick for, and would then cost more. There are no vibrations, which would spread the threshold, and no spin–orbit coupling, which would lower it for a heavy open-shell atom. It isn't the ion energy at which sputtering begins, since an ion passes on only part of its energy, and that has to be turned outwards.", "check_against_measurements": "Three thresholds in r²SCAN were checked against electron-beam damage. A threshold's largest part is the energy to free an atom, which was checked by 24 elements' cohesive energies, without zero-point or spin–orbit terms. In r²SCAN those are a mean of 0.36 eV (6%) off, and the differences between elements 0.51 eV (25%), of which 94% have the right sign. The three thresholds meet the marks that were set beforehand, but those differences miss theirs, of 20%, so a comparison between elemental solids is rough. Its bonds to other elements weren't checked.", "slab": "F₂H₁₆Si₅₆, over 118 Å². The slab was cut from the bulk crystal, with 7 atomic layers and an H-capped back. The lowest 2 layers and their H are held. Of the surface before its modification: The p(2×2) buckling stands in for the real face's closely related c(4×2). The modified layer is the lowest, in r²SCAN+rVV10 in our DFT code, of those that learned potentials proposed after 4,553 trial structures. A plasma leaves a layer that is less ordered, and often thicker. Its lattice is r²SCAN+rVV10's, from our DFT code. Its free atoms were relaxed in r²SCAN in VASP, to a largest force of 0.04 eV/Å.", "threshold_in_r²SCAN": {"eV": 6.68, "between_eV": [6.431, 6.785], "found": "where the spare energy vanishes, by interpolation", "the_F_leaves_just_above_it_as": "F", "ratio_to_the_frozen_removal_energy": 1.16}, "the_kicked_atoms": {"about": "In r²SCAN, before the kick. Bonds are judged by distance, up to 1.25 times the covalent radii's sum, but none is counted between a compound's cations, and only one for an H on a non-metal. Bader's charges scatter by about 0.1 e between like atoms, and divide a bond between the host's own atoms unreliably.", "kicked_mass_Da": 19.0, "depth_of_the_F_under_the_highest_atom_Å": 0.0, "bonds_to_the_rest_Å": {"F–Si": [1.62]}, "Bader_charges_e": {"the_kicked_F": -0.85, "mean_of_the_atoms_that_hold_it": {"Si": 0.79}}, "the_slab's_gap_on_these_k_points_eV": 0.62}, "frozen_removal_energy": {"about": "The energy to take the kicked atoms far away with every atom frozen, theirs and the slab's, as single points on the r²SCAN structure. The slab and the free atoms are each neutral, and each the lowest that a few starting spins led to. The other methods start from r²SCAN's electronic states, and only rVV10 has long-range dispersion. Nothing relaxes, so it's more than a desorption energy.", "eV": {"r²SCAN": 5.74, "r²SCAN+rVV10": 5.78, "PBEsol": 6.08, "RPBE": 5.51, "HSE06": 5.64}, "the_methods": "agree that it costs energy", "spread_eV": 0.57, "spread_%_of_r²SCAN's": 9.9, "moments_in_r²SCAN_μB": {"free F": 1, "the slab that is left": 1.0}}, "trials_in_r²SCAN": [{"kick_eV": 6.431, "outcome": "F comes clear, but would fall back", "after_fs": 89, "steps_calculated": 41, "highest_rise_Å": 3.16, "kinetic_energy_along_the_normal_eV": 0.29, "binding_that_remains_eV": 0.64, "spare_eV": -0.4, "gained_by_changes_of_spin_state_eV": 0.02, "drift_of_the_total_energy_%_of_the_kick": 0.7}, {"kick_eV": 6.785, "outcome": "F leaves", "after_fs": 71, "steps_calculated": 38, "highest_rise_Å": 3.14, "kinetic_energy_along_the_normal_eV": 0.83, "binding_that_remains_eV": 0.63, "spare_eV": 0.16, "gained_by_changes_of_spin_state_eV": 0.01, "drift_of_the_total_energy_%_of_the_kick": 0.7}, {"kick_eV": 8.339, "outcome": "F leaves", "after_fs": 47, "steps_calculated": 34, "highest_rise_Å": 3.02, "kinetic_energy_along_the_normal_eV": 2.65, "binding_that_remains_eV": 0.6, "spare_eV": 2.01, "gained_by_changes_of_spin_state_eV": 0.05, "drift_of_the_total_energy_%_of_the_kick": 0.5}], "the_slowest_flight_that_left": {"about": "In r²SCAN, after the kick of 6.785 eV. The rise, the kinetic energy and the pull are along the normal, for the centre of mass of the kicked atoms with any ligands that hung on them, less any that have broken away. Their moment is that within the PAW spheres, which hold only part of it.", "columns": ["fs", "rise_Å", "kinetic_energy_eV", "the_cell's_potential_energy_eV", "pull_back_eV_per_Å", "moment_μB"], "rows": [[6.78, 0.53, 5.18, 1.57, 3.91, 0.0], [14.93, 1.06, 3.32, 3.22, 2.94, 0.0], [23.28, 1.5, 2.2, 4.23, 2.15, 0.0], [35.69, 2.02, 1.4, 5.06, 1.1, 0.44], [50.7, 2.54, 1.01, 5.51, 0.39, 0.5], [67.66, 3.06, 0.84, 5.61, 0.22, 0.53]], "hardest_pull_eV_per_Å": 3.93, "at_a_rise_of_Å": 0.45, "as_F_comes_clear": {"angle_from_the_normal_deg": 16, "kinetic_energy_of_its_sideways_motion_eV": 0.07, "kinetic_energy_of_the_slab_eV": 0.31, "largest_move_of_an_atom_of_the_slab_Å": 0.47}}, "least_energy_of_a_particle_that_could_give_the_kick": {"about": "By the kinematics of one elastic head-on collision, from the r²SCAN threshold. They hold only for one direct hit from behind the atom, as by an electron that has crossed a thin foil, and aren't thresholds for a plasma's ions.", "an_ion_eV": {"He": 11.6, "Ne": 6.69, "Ar": 7.65, "Kr": 11.1, "Xe": 15.1}, "an_electron_keV": 54.9}, "tests_of_the_method": {"The frozen removal energy in r²SCAN on a Γ-centred 3×3 mesh": {"eV": 5.75, "difference_eV": 0.0, "difference_%": 0.1}}, "structure": {"about": "In Å, with atoms counted from 0.", "cell": [[10.872, 0.0, 0.0], [0.0, 10.872, 0.0], [0.0, 0.0, 24.4]], "symbols": ["Si", "Si", "Si", "Si", "Si", "Si", "Si", "Si", "Si", "Si", "Si", "Si", "Si", "Si", "Si", "Si", "H", "H", "H", "H", "H", "H", "H", "H", "H", "H", "H", "H", "H", "H", "H", "H", "Si", "Si", "Si", "Si", "Si", "Si", "Si", "Si", "Si", "Si", "Si", "Si", "Si", "Si", "Si", "Si", "Si", "Si", "Si", "Si", "Si", "Si", "Si", "Si", "Si", "Si", "Si", "Si", "Si", "Si", "Si", "Si", "Si", "Si", "Si", "Si", "Si", "Si", "Si", "Si", "F", "F"], "positions": [[5.436, 5.436, 2.928], [8.154, 8.154, 2.928], [5.436, 0.0, 2.928], [8.154, 2.718, 2.928], [0.0, 5.436, 2.928], [2.718, 8.154, 2.928], [0.0, 0.0, 2.928], [2.718, 2.718, 2.928], [9.513, 6.795, 4.287], [1.359, 9.513, 4.287], [9.513, 1.359, 4.287], [1.359, 4.077, 4.287], [4.077, 6.795, 4.287], [6.795, 9.513, 4.287], [4.077, 1.359, 4.287], [6.795, 4.077, 4.287], [4.622, 4.638, 2.007], [6.25, 6.233, 2.007], [7.356, 7.339, 2.007], [8.951, 8.968, 2.007], [4.644, 10.056, 2.0], [6.227, 0.815, 2.0], [7.338, 1.927, 2.0], [8.969, 3.509, 2.0], [0.791, 6.251, 2.0], [10.08, 4.62, 2.0], [3.533, 8.945, 2.0], [1.903, 7.362, 2.0], [0.814, 0.798, 2.007], [10.057, 10.074, 2.007], [1.92, 1.904, 2.007], [3.515, 3.532, 2.007], [8.11, 5.479, 5.638], [-0.009, 8.161, 5.647], [8.195, -0.034, 5.645], [10.89, 2.7, 5.641], [1.368, 6.767, 6.923], [4.052, 9.538, 6.907], [1.345, 1.373, 7.105], [4.088, 4.052, 7.088], [0.007, 5.39, 8.232], [2.719, 8.152, 8.238], [0.002, -0.007, 8.512], [2.726, 2.716, 8.513], [3.932, 6.794, 9.766], [6.798, 9.658, 9.768], [4.072, 1.201, 9.777], [6.883, 4.03, 9.714], [2.288, 5.841, 11.194], [4.743, 8.848, 10.505], [3.169, -0.453, 11.228], [6.151, 1.955, 10.491], [13.545, 0.045, 5.641], [5.429, 2.727, 5.647], [13.624, -5.477, 5.645], [16.314, -2.724, 5.646], [6.821, 1.349, 6.923], [9.497, 4.093, 6.884], [6.776, -4.058, 7.093], [9.538, -1.37, 7.088], [5.437, -0.001, 8.24], [8.198, 2.711, 8.231], [5.419, -5.431, 8.485], [8.149, -2.701, 8.485], [9.403, 1.389, 9.759], [12.202, 4.187, 9.759], [9.559, -4.166, 9.716], [12.388, -1.355, 9.774], [7.751, 0.432, 11.194], [10.419, 3.172, 10.915], [8.711, -5.994, 10.934], [11.634, -3.434, 10.49], [10.792, 2.796, 12.442], [8.299, 5.284, 12.443]], "held_atoms": [0, 1, 2, 3, 4, 5, 6, 7, 8, 9, 10, 11, 12, 13, 14, 15, 16, 17, 18, 19, 20, 21, 22, 23, 24, 25, 26, 27, 28, 29, 30, 31], "kicked_atoms": [72], "direction_of_the_kick": [0, 0, 1], "moves_of_over_0.2_Å_by_the_end_of_the_trial_at_6.785_eV": {"Si 64": [0.11, 0.09, 0.24], "Si 65": [-0.09, -0.11, 0.24], "Si 69": [0.04, -0.05, 0.46], "F 72": [-0.35, 0.34, 3.14]}}, "run_times": ["r²SCAN relaxation in VASP (74 atoms): 246 s on 32 vCPUs (AMD EPYC).", "single point in VASP (r²SCAN), 7 runs (73 to 74 atoms): 59 to 702 s each on 32 vCPUs (AMD EPYC).", "single points of a free atom or molecule in VASP, in several spin states (r²SCAN) (1 atoms): 45 s on 16 vCPUs (AMD EPYC).", "a leg of a r²SCAN trajectory in VASP, 5 runs (74 atoms): 1,511 to 5,991 s each on 32 vCPUs (AMD EPYC, Intel Xeon).", "single points in VASP (r²SCAN, r²SCAN+rVV10, PBEsol, RPBE), 2 runs (73 to 74 atoms): 160 to 853 s each on 32 vCPUs (AMD EPYC).", "single points of a free atom or molecule in VASP, in several spin states (r²SCAN, r²SCAN+rVV10, PBEsol, RPBE) (1 atoms): 59 s on 16 vCPUs (AMD EPYC).", "r²SCAN single point in VASP, with Bader's charges by critic2 (74 atoms): 132 s on 32 vCPUs (AMD EPYC).", "single points in VASP (r²SCAN, HSE06), 2 runs (73 to 74 atoms): 603 to 1,113 s each on 32 vCPUs (AMD EPYC).", "single points of a free atom or molecule in VASP, in several spin states (r²SCAN, HSE06) (1 atoms): 47 s on 16 vCPUs (AMD EPYC)."]}